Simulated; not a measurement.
{"formula": "SrPbAc2O6", "space_group": "R3", "property": "refractive index and optical absorption", "method": {"name": "r²SCAN by independent particles, moved to HSE06's gap, without excitons, local fields, phonons or spin–orbit coupling", "program": "dft", "known_error": "In our tests on 54 crystals with direct gaps over 1.2 eV, it missed the refractive index measured below the gap by 3% on average, while Abbe numbers were about a quarter too high, and absorption near the edge was often only half the measured."}, "notes": ["The onsets share the error of HSE06's gap. In our tests on 150 semiconductors to which it gave 1 to 4 eV, HSE06 missed the measured gap by 0.3 eV on average, and was up to about 1 eV too narrow in ionic ones.", "The remaining notes are on the crystal's structure and ground state.", "The gap in r²SCAN is typically 20 to 30% too narrow, by our tests."], "caution": "Some of these results are doubtful; see the notes after them.", "values": {"refractive_index_at_long_wavelengths": 2.02, "electronic_permittivity": 4.08, "refractive_index_at_589_nm": 2.08, "refractive_index_at_589_nm_by_polarisation": {"across c": 2.09, "along c": 2.05}, "birefringence_at_long_wavelengths": 0.039, "birefringence_at_589_nm": 0.044, "abbe_number": 23, "onset_of_direct_absorption_at_1_per_μm_eV": 3.87, "onset_above_band_gap_eV": 0.42, "onset_of_direct_absorption_at_10_per_μm_eV": 4.13, "direct_absorption_at_589_nm_per_μm": 0, "efficiency_of_an_ideal_solar_cell_0.5_μm_thick_by_direct_absorption_percent": 0.1}, "structure": {"cell": {"a": 6.215, "c": 15.392}, "sites": [["Sr", "3a", 0, 0, 0], ["Pb", "3a", 0, 0, 0.4925], ["Ac", "3a", 0, 0, 0.2693], ["Ac", "3a", 0, 0, 0.7681], ["O", "9b", 0.0594, 0.3353, 0.5591], ["O", "9b", 0.0746, 0.6901, 0.0647]], "relaxed_in": "r²SCAN", "starting_structure": "a calculated one from the Alexandria database"}, "ground_state": {"method": "r²SCAN", "program": "dft", "energy_above_hull_meV_per_atom": 49, "magnetic_order": "none"}, "notes_on_the_results": {"notes": ["Every transition is moved up by 0.90 eV, which makes the least direct gap 3.86 eV, as in HSE06. The band gap in HSE06 is 3.45 eV, and without phonons nothing is absorbed between the two.", "The transition across r²SCAN's least direct gap, at Γ, is allowed: its Kane energy 2|p|²/m is 1.92 eV, as a mean over polarisations (2.9 across c and 0.00 along c). That is summed over the 2 transitions within about 0.03 eV of the lowest. Another strong transition lies only 0.05 eV higher, and isn't counted.", "The polarisations' onsets lie close together: their spread, from where one reaches 1 per μm to where all do, is 0.03 eV.", "Up to 11 eV, the mean ε₂, smoothed by 0.1 eV, has peaks of 2.8 at 4.5 eV, 5.4 at 7.1 eV, 4.8 at 8.3 eV and 4.5 at 9.8 eV.", "Spin–orbit coupling, which is left out, narrows the least direct gap by 0.14 eV, and may move the onsets by as much."]}, "run_times": {"this_property": ["HSE06 single point (10 atoms, 4×4×4 k-mesh): 24 s on 16 vCPUs (Intel Xeon).", "r²SCAN single point with independent-particle optics, 2 runs (10 atoms, 98 k-points): 29 s (1 k-point for the optics, 47 empty bands) and 4.0 min (64 empty bands, k·p interpolation between the k-points) on 4 vCPUs (Intel Xeon).", "Together these used 25 vCPU-minutes."]}}